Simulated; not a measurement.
{"formula": "Nb5Se4", "space_group": "I4/m", "property": "dilute substitutional solute", "of": {"solute": "Al"}, "method": {"name": "r²SCAN supercell, relaxed in a fixed cell and corrected for its strain", "program": "dft", "known_error": "In pure non-magnetic metals, plain r²SCAN missed 22 measured heats of solution by 0.13 eV on average and up to 0.5, 32 changes of volume by 0.6 Å³ and up to 3.8, with transition metals' the worst, and 18 bindings with a vacancy by 0.07 eV and up to 0.2, and all three heats at saturation were 0.3 to 0.7 eV too high; no compound was checked."}, "notes": ["One atom of Al took the place of one of Se or Nb in a supercell of 54 atoms that repeats every 9.9 Å, and the atoms were relaxed in the fixed cell. Each of three unlike sites was calculated.", "An element's sites are numbered in the order in which the structure lists them."], "structure": {"cell": {"a": 9.942, "c": 3.45}, "sites": [["Nb", "2a", 0, 0, 0], ["Nb", "8h", 0.3048, 0.3737, 0], ["Se", "8h", 0.0589, 0.2809, 0]], "relaxed_in": "r²SCAN", "starting_structure": "a calculated one from the Materials Project"}, "values": {"replaces": "Se", "heat_of_solution_from_its_element_eV": -0.03, "chemical_potential_of_the_replaced_atom_for_that_heat_from_its_element_eV": -1.76, "heat_of_solution_at_saturation_eV": 0.91, "change_of_volume_Å3_per_solute_atom": -0.2}, "ground_state": {"method": "r²SCAN", "program": "dft", "energy_above_hull_meV_per_atom": 12, "magnetic_order": "none"}, "notes_on_the_results": {"notes": ["Its heat of solution on Se is −0.03 eV, counted from fcc Al (space group Fm-3m), so dissolving it gives off heat. That is for the growth of the host that favours the solute most, with a chemical potential, counted from the element at 0 K, of −1.76 eV for Se, in equilibrium with solid Nb₂Se from the Materials Project and solid Nb₃Se₄ from the Materials Project. The heat would be 1.10 eV on Nb1 and 1.52 eV on Nb2, in the growth that favours each. At saturation the heat on Se is 0.91 eV, with chemical potentials, counted from the elements at 0 K, of −0.94 eV for Al and −1.76 eV for Se, in equilibrium with solid Nb₂Se from the Materials Project and solid Nb₂Al from the Materials Project. The higher the heat at saturation, the less dissolves.", "With the Al on Se, relaxing moves the nearest atoms: 6 Nb by under 0.01 Å on average. The Al ends 0.10 Å off the site, and as nearest neighbours has 6 Nb at 2.66 to 2.94 Å. By the cell's stress and the host's bulk modulus, each atom of Al would hardly change the crystal's volume, by −0.2 Å³. This state has no moments, and no run started with one on the solute.", "On Nb1 the Al would change the volume by −3.2 Å³, and has 10 Nb at 2.82 to 3.35 Å and 4 Se at 3.01 Å. On Nb2 it would change the volume by −0.7 Å³, and has 5 Se at 2.59 to 2.77 Å and 2 Nb at 2.86 Å.", "No site between the atoms was calculated. Each cell was relaxed again after the Al had been pushed 0.3 Å off its place, so that no symmetry could hold it. That gained no more than 0.02 eV. A lower form may still have been missed. Zero-point motion and the entropy of vibrations are left out."]}, "run_times": {"this_property": ["Choice of a supercell: 3 s on 16 vCPUs (AMD EPYC).", "r²SCAN single point (9 atoms, 768 k-points): 27 s on 4 vCPUs (Intel Xeon).", "r²SCAN single point, 8 runs: from 7 s (9 atoms, 768 k-points) to 2.6 min (54 atoms, 128 k-points) on 16 vCPUs (AMD EPYC), summing to 10 min.", "r²SCAN relaxation in a fixed cell, 9 runs (54 atoms, 3×3×3 k-mesh): from 26 s (4 steps) to 2.2 min (6 steps) on 16 vCPUs (AMD EPYC), summing to 12 min.", "Together these used 5.8 vCPU-hours.", "Its runs, timed or not, include those on the perfect crystal, but not any shared ones behind its elements' energies and its competing phases."]}}